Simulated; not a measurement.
{"formula": "MgGa2S4", "space_group": "C2/c", "property": "electronic permittivity and Born charges", "method": {"name": "HSE06 perturbation theory, with the ions held, on the structure from r²SCAN", "program": "our DFT code", "known_error": "In our tests of HSE06 on 19 crystals without moments, the electronic permittivity was typically 2% from the measured one, and at worst 35% too low."}, "notes": ["Those differ slightly, which adds to the error of any difference between the runs, and can by itself fail a check.", "The indices and the reflectance, at normal incidence, hold well below the gap and above the vibrations, and the polarisability is by Clausius and Mossotti's relation. A single permittivity is a mean over directions, and the single index and the reflectance follow from the mean electronic permittivity. The principal indices are listed lowest first, and the birefringence is their spread.", "Tensors have x along a and y in the plane of a and b, and a Born tensor is that of the atom at its site's listed position, with a row for each direction of the field. An element's sites are numbered in the structure's order.", "The structure's stability wasn't tested in HSE06.", "The remaining notes are on the crystal's structure and ground state.", "The gap in r²SCAN is typically 20 to 30% too narrow, by our tests."], "caution": "Some of these results are doubtful; see the notes after them.", "values": {"electronic_permittivity": 5.0, "refractive_index": 2.24, "principal_refractive_indices": [2.195, 2.243, 2.271], "birefringence": 0.076, "reflectance_below_the_gap": 0.146, "electronic_polarisability_Å3_per_formula_unit": 20.1, "electronic_permittivity_tensor": [[4.82, 0, -0.03], [0, 5.03, 0], [-0.03, 0, 5.15]], "born_charges_e": [{"site": "Mg1", "mean": 2.22, "tensor": [[2.06, 0, -0.07], [0, 2.4, 0], [-0.12, 0, 2.21]]}, {"site": "Mg2", "mean": 2.59, "tensor": [[2.74, 0, 0.09], [0, 2.65, 0], [0.18, 0, 2.39]]}, {"site": "Mg3", "mean": 2.38, "tensor": [[2.39, 0, 0.06], [0, 2.49, 0], [-0.08, 0, 2.25]]}, {"site": "Ga1", "mean": 2.51, "tensor": [[1.92, 0.12, 0], [-0.61, 2.78, -0.41], [-0.05, 0.18, 2.82]]}, {"site": "Ga2", "mean": 2.61, "tensor": [[2.55, 0.38, -0.24], [-0.25, 2.56, 0.01], [-0.19, -0.01, 2.73]]}, {"site": "Ga3", "mean": 2.56, "tensor": [[2.32, 0.09, -0.2], [-0.04, 2.63, -0.03], [-0.18, 0.06, 2.72]]}, {"site": "S1", "mean": -1.84, "tensor": [[-2.14, -0.01, -0.2], [0.03, -1.72, 0.02], [-0.16, 0.01, -1.65]]}, {"site": "S2", "mean": -1.93, "tensor": [[-2.37, -0.01, -0.21], [0.17, -1.74, 0.09], [-0.17, 0.03, -1.69]]}, {"site": "S3", "mean": -1.88, "tensor": [[-1.47, -0.82, 0.11], [-0.6, -1.84, 0.18], [0.04, -0.06, -2.34]]}, {"site": "S4", "mean": -1.93, "tensor": [[-2.3, -0.5, -0.05], [-0.19, -1.98, 0.29], [-0.04, 0.09, -1.5]]}, {"site": "S5", "mean": -1.82, "tensor": [[-0.99, -0.23, 0.37], [0.03, -2.22, 0], [0.36, -0.08, -2.26]]}, {"site": "S6", "mean": -1.87, "tensor": [[-1.13, -0.09, 0.38], [0.05, -2.23, 0.01], [0.42, 0, -2.24]]}]}, "structure": {"cell": {"a": 12.861, "b": 22.63, "c": 6.411, "beta": 108.52}, "sites": [["Mg", "4e", 0, 0.044, 0.25], ["Mg", "4e", 0, 0.2188, 0.25], ["Mg", "4e", 0, 0.8699, 0.25], ["Ga", "8f", 0.1859, 0.2996, 0.8546], ["Ga", "8f", 0.2107, 0.3748, 0.3838], ["Ga", "8f", 0.215, 0.4597, 0.8849], ["S", "8f", 0.1061, 0.0442, 0.9802], ["S", "8f", 0.1078, 0.1325, 0.4803], ["S", "8f", 0.117, 0.3025, 0.4894], ["S", "8f", 0.1281, 0.217, 0.9959], ["S", "8f", 0.13, 0.3821, 0.0029], ["S", "8f", 0.1384, 0.4594, 0.5022]], "relaxed_in": "r²SCAN", "starting_structure": "a calculated one from the Materials Project"}, "ground_state": {"method": "r²SCAN", "program": "our DFT code", "energy_above_hull_meV_per_atom": 0, "magnetic_order": "none"}, "notes_on_the_results": {"notes": ["The field's k-mesh was a little too coarse. So HSE06's response is corrected by two thirds of the change that r²SCAN shows from that mesh to a converged one, since HSE06's electronic permittivity changed by about that share in our tests. Uncorrected, the mean electronic permittivity is 4.95.", "The remaining notes are on the crystal's structure and ground state.", "Only estimates put some other structures of this formula higher, so one may still be lower. They rest partly on a stored DFT result in ABINIT's r²SCAN, shifted by a fit to the scale of our DFT code's r²SCAN, and partly on a structure that a learned potential relaxed, and DFT didn't."]}, "run_times": {"this_property": ["Our DFT code, HSE06 single point (42 atoms, 9 k-points): 1.9 min on 16 vCPUs (Intel Xeon).", "Our DFT code, HSE06 DFPT permittivity and Born charges with their ground state (42 atoms, 9 k-points): 32 min on 32 vCPUs (AMD EPYC).", "Our DFT code, r²SCAN DFPT permittivity and Born charges with their ground state (42 atoms, 9 k-points): 5.2 min on 16 vCPUs (Intel Xeon).", "Our DFT code, r²SCAN DFPT permittivity and Born charges with their ground state (42 atoms, 20 k-points, further k-points of its own for the field's response): 83 s on 16 vCPUs (AMD EPYC).", "Together these used 19 vCPU-hours."]}}